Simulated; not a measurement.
{"formula": "SnIrO4", "space_group": "Cmmm", "property": "a calculation that gave no result", "of": {"calculation": "magnetocrystalline anisotropy", "settings": {"functional": "r2SCAN", "self-consistent": false}}, "method": {"name": "magnetocrystalline anisotropy, for the crystal as relaxed in r²SCAN", "program": "dft"}, "notes": ["The remaining notes are on the crystal's structure and ground state.", "Without a U, r²SCAN can turn an insulating oxide or halide with moments into a metal.", "The magnetic orders were compared without spin–orbit coupling, which is strong on Ir, and can change which is lowest.", "r²SCAN can give a metal moments that are too large, or that the real one lacks, and can choose the wrong order."], "structure": {"cell": {"a": 6.562, "b": 6.565, "c": 3.196}, "sites": [["Sn", "2a", 0, 0, 0], ["Ir", "2c", 0.5, 0, 0.5], ["O", "4h", 0.1966, 0, 0.5], ["O", "4i", 0, 0.3161, 0]], "relaxed_in": "r²SCAN", "starting_structure": "a calculated one from the Open Quantum Materials Database"}, "ground_state": {"method": "r²SCAN", "program": "dft", "energy_above_hull_meV_per_atom": 94, "magnetic_order": "antiferromagnetic"}, "notes_on_the_results": {"notes": ["The anisotropy is not settled, since the spins' response to spin–orbit coupling could not be solved.", "The remaining notes are on the crystal's structure and ground state.", "The crystal's relaxation began in space group P2/m with 6 atoms in the primitive cell, and ended within 0.03 Å of the higher symmetry of space group Cmmm.", "Spin–orbit coupling takes the ground state's density of states at the Fermi level from 0.14 to 0.25 per eV per atom."]}, "run_times": {"this_calculation": ["r²SCAN single point with force-theorem magnetic anisotropy, stopped by an error (12 atoms, 256 k-points, spin-polarised): 43 s on 16 vCPUs (Intel Xeon)."]}}